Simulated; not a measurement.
{"formula": "CrFe3P4", "space_group": "Pm", "property": "magnetic moments under pressure", "method": {"name": "r²SCAN, from cells of slightly less and more volume with the shape and atoms relaxed, at 0 K", "program": "dft", "known_error": "In our tests of r²SCAN on three strongly magnetic metals, the net moment's fall with pressure was within 12% of the measured one in two of them, but three times too small in YFe₂, and in 29 crystals whose d ln m/d ln V was 1 or more, another meta-GGA found no magnetic order in half, and typically differed by a factor of two in the rest."}, "notes": ["The remaining notes are on the crystal's structure and ground state.", "r²SCAN puts the magnetic metals Cr, Fe and Co too low in energy beside many of their compounds, so one that has been made can seem unstable, most of all where that element is among its competing phases.", "r²SCAN can give a metal moments that are too large, or that the real one lacks, and can choose the wrong order."], "values": {"log_moment_slope_with_log_volume": 2.87, "hydrostatic_bulk_modulus_GPa": 157}, "structure": {"cell": {"a": 5.187, "b": 3.095, "c": 5.824, "beta": 89.72}, "sites": [["Cr", "1a", 0, 0, 0], ["Fe", "1a", 0.499, 0, 0.9095], ["Fe", "1b", 0.4934, 0.5, 0.5025], ["Fe", "1b", 0.9948, 0.5, 0.3962], ["P", "1a", 0.1879, 0, 0.631], ["P", "1a", 0.6868, 0, 0.2771], ["P", "1b", 0.3122, 0.5, 0.138], ["P", "1b", 0.8054, 0.5, 0.7632]], "relaxed_in": "r²SCAN", "starting_structure": "a calculated one from the Open Quantum Materials Database"}, "ground_state": {"method": "r²SCAN", "program": "dft", "energy_above_hull_meV_per_atom": 41, "magnetic_order": "antiferromagnetic"}, "notes_on_the_results": {"notes": ["With 2% less and more volume (steps of 0.02 in ln V), and the shape and atoms relaxed, in the same magnetic order, the pressure changes by +3.37 and −2.92 GPa, which is a bulk modulus of 157 GPa. Each 1% of volume changes a by 0.25%, b by 0.47% and c by 0.28%, and the angles too.", "The integral of the spin density's size, which is 0.78 μB per atom, changes by −5.46% when squeezed and by +6.03% when stretched, so d ln m/d ln V is 2.87."]}, "run_times": {"this_property": ["r²SCAN relaxation in a fixed cell, 7 runs (16 atoms, 462 k-points, spin-polarised): from 55 s (2 steps) to 91 s (4 steps) on 16 vCPUs, summing to 8.1 min."]}}